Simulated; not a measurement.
{"material": "amorphous Si₆₆Zr₂₂Ba₁₂ oxynitride with 66% N", "nominal_atomic_percent": {"Ba": 4.97, "N": 38.65, "O": 19.91, "Si": 27.35, "Zr": 9.12}, "how_its_cells_were_made": "The learned potential PET-MAD-S 1.6 cooled 6 melts of about 99 atoms (starting temperature 3700 to 4400 K) at 81 to 96 K/ps, with its pressure corrected to DFT's, to 45% of their starting temperature, and then to 300 K in a few ps. VASP, in r²SCAN+rVV10 without spin, then relaxed each glass's atoms and volume at 0 K. Springs kept the hot anions from pairing. So fast a quench leaves more disorder than a real glass has, and the composition may really crystallise or unmix.", "cell": "Number 5 of 6. One cell's values scatter about the glass's.", "atoms_in_the_cell": {"Ba": 6, "N": 40, "O": 20, "Si": 28, "Zr": 9}, "structure": {"method": "A learned potential's quench, last relaxed in r²SCAN+rVV10 by our DFT code.", "cubic_cell_side_angstrom": 11.247, "positions_angstrom": {"Ba": [[5.96, 10.85, 5.85], [1.94, 4.52, 9.67], [8.96, 5.86, 10.28], [4.55, 9.45, 2.16], [9.49, 4.52, 3.51], [4.15, 7.16, 6.56]], "N": [[1.24, 5.27, 3.61], [6.5, 2.31, 0.81], [1.38, 9.88, 10.23], [9.81, 10.05, 6.23], [0.39, 0.11, 8.18], [5.67, 9.08, 7.81], [1.79, 2.58, 1.64], [2.83, 2.71, 4.51], [9.24, 2.0, 2.01], [0.1, 1.5, 10.5], [10.31, 0.18, 3.9], [2.65, 1.01, 9.12], [0.46, 9.4, 4.18], [4.3, 6.51, 10.92], [4.59, 4.18, 1.71], [0.72, 2.88, 8.07], [10.91, 4.62, 1.06], [6.63, 6.58, 8.81], [6.28, 4.96, 10.96], [9.33, 2.71, 7.43], [0.17, 7.27, 2.21], [10.7, 5.37, 8.18], [2.43, 9.09, 7.76], [6.87, 9.19, 10.06], [7.45, 9.31, 1.57], [10.94, 4.02, 5.68], [11.01, 8.28, 8.3], [6.27, 2.91, 9.06], [8.99, 8.92, 3.67], [0.19, 10.23, 1.53], [4.38, 4.98, 8.62], [2.21, 5.72, 1.09], [0.64, 6.72, 5.9], [2.02, 0.35, 3.25], [9.2, 10.84, 8.58], [8.43, 2.84, 10.57], [8.38, 0.22, 11.09], [4.63, 4.76, 4.88], [7.51, 0.22, 3.56], [2.72, 11.17, 0.7]], "O": [[1.1, 0.82, 5.77], [3.47, 0.22, 5.62], [8.68, 6.74, 1.75], [2.37, 4.75, 6.2], [4.3, 2.88, 6.9], [6.28, 3.04, 3.46], [7.07, 3.77, 5.86], [6.12, 0.32, 8.88], [8.89, 2.23, 4.75], [9.45, 9.06, 11.04], [6.41, 8.95, 3.91], [7.12, 5.54, 4.02], [3.23, 8.05, 4.06], [8.42, 8.26, 7.86], [1.85, 7.27, 9.92], [4.28, 1.56, 2.24], [2.5, 8.45, 0.94], [5.57, 6.74, 1.94], [7.49, 1.25, 6.78], [4.24, 10.15, 10.06]], "Si": [[8.15, 2.59, 6.19], [6.77, 3.35, 10.64], [7.91, 9.79, 0.01], [5.41, 5.87, 9.67], [2.89, 11.03, 10.23], [2.37, 1.11, 4.77], [8.92, 1.13, 3.48], [9.6, 9.37, 7.75], [2.7, 1.17, 1.88], [5.65, 10.07, 9.19], [11.13, 6.77, 7.41], [7.61, 9.88, 3.16], [0.96, 1.54, 9.0], [5.04, 3.54, 8.18], [0.95, 5.05, 5.35], [10.1, 9.8, 4.62], [6.92, 8.18, 8.58], [8.16, 1.73, 0.66], [1.39, 8.63, 8.98], [5.45, 2.74, 2.06], [1.58, 9.82, 0.68], [2.72, 7.0, 0.11], [0.51, 10.77, 3.15], [10.73, 3.8, 7.36], [6.18, 4.29, 4.55], [3.56, 3.73, 5.66], [0.69, 5.72, 1.85], [5.14, 5.55, 0.89]], "Zr": [[1.39, 7.6, 4.03], [7.19, 7.22, 2.92], [10.51, 10.88, 10.21], [2.31, 10.99, 7.3], [7.9, 1.3, 8.92], [2.8, 4.04, 2.75], [10.46, 0.82, 6.68], [11.05, 2.64, 0.95], [9.91, 8.47, 1.81]]}}, "density": {"method": "The volume that VASP's r²SCAN+rVV10 gave after the learned potential's quench.", "known_error": "It was 4% from the measured density (root mean square) in 45 oxide glasses and dense films.", "g_per_cm3": 3.86}, "thermal_conductivity": {"method": "Calculated by the harmonic theory of Allen and Feldman, in r²SCAN+rVV10 without spin, by our plane-wave PAW DFT code. That relaxed the cell's atoms again at its volume, to 0.003 eV/Å, and found its force constants by perturbation theory, at 500 eV and Γ. They were interpolated to 4×4×4 wavevectors, with the long-ranged forces of the Born charges. A mode's diffusivity sums its couplings to the others by the heat flux, and we gave that sum's delta function a Gaussian's standard deviation of 1.4 meV, which is four spacings of the lower half of the modes. The modes have Bose–Einstein statistics, and the structure is frozen at every temperature. Anharmonicity, the long free paths of sound waves, any electrons' heat and a film's interfaces are left out.", "known_error": "It usually reads low, and it failed its check on films. For about 55 bulk oxide glasses at room temperature, it gave a median 0.8 of the measured value, and 0.65 to 1.1 for eight in ten. About a quarter of those were measured as diffusivities, which we multiplied by our own heat capacities. For 19 oxide and nitride films the median was 0.8 too, but that range was 0.5 to 1.6, and it predicted the changes between one laboratory's films no better than assuming none. In–Zn and In–Ga–Zn oxides read 0.45 to 0.75, and no oxide of Hf or Zr could be checked. Other temperatures are nearly unchecked, and the cold values can be much lower still, as Si₃N₄'s was at 100 K.", "at_300_k_w_per_m_k": 0.771, "along_x_y_and_z_at_300_k_w_per_m_k": [0.75, 0.764, 0.8], "by_temperature_w_per_m_k": {"100 K": 0.356, "150 K": 0.51, "200 K": 0.623, "250 K": 0.707, "300 K": 0.771, "400 K": 0.857, "500 K": 0.909, "600 K": 0.943}}, "dielectric_response": {"method": "Perturbation theory in r²SCAN+rVV10 by our DFT code, on a shifted 2×2×2 mesh, with the ions' part from the harmonic modes at Γ. One soft mode can dominate that part in a cell.", "known_error": "These weren't themselves checked against measurements. In 356 oxide cells both constants were a median 2% above those of a method in VASP, whose static constant erred by about 25% against measured oxides. That one was 1.6 to 1.8 times too high for five of nine films with much La or Zr, and only 0.4 to 0.6 of the four highest measured constants, those of Nb₂O₅, SrTa₂O₆, LaLuO₃ and a bismuth borate.", "electronic_dielectric_constant": 4.06, "static_dielectric_constant": 13.5, "mean_born_charges_e": {"Ba": 2.79, "N": -2.51, "O": -2.2, "Si": 3.16, "Zr": 4.34}}, "run_times": ["r²SCAN+rVV10 relaxation, perturbation theory with a field and Allen–Feldman sums in our DFT code (103 atoms): 470 s on 16 vCPUs (AMD EPYC)."]}